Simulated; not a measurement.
{"formula": "SrP7", "space_group": "P2_1/c", "property": "large polarons", "method": {"name": "r²SCAN, by Fröhlich's model and Feynman's solution of it, from the band masses, the Born charges and the vibrations at Γ", "program": "dft", "known_error": "In our tests on six simple semiconductors and halides, the electrons' coupling lay within 20% of the value that follows from measurements in five (listed by Devreese, arXiv:cond-mat/0004497) and was half of it in CuCl (whose measured phonon we took from memory), and holes, edges of d or f bands and compounds of Pb, Bi or Po weren't tested."}, "notes": ["Masses are in electron masses, at the polar phonons' energy from each band edge, and α is the Fröhlich coupling. The model leaves out short-range forces, which can trap a carrier whatever its α.", "Here k is in the reciprocal vectors of the cell that is given.", "The remaining notes are on the crystal's structure and ground state.", "The gap in r²SCAN is typically 20 to 30% too narrow, by our tests."], "caution": "Some of these results are doubtful; see the notes after them.", "structure": {"cell": {"a": 10.847, "b": 5.758, "c": 13.675, "beta": 124.22}, "sites": [["Sr", "4e", 0.2475, 0.1066, 0.2868], ["P", "4e", 0.0003, 0.537, 0.9199], ["P", "4e", 0.0432, 0.2033, 0.8699], ["P", "4e", 0.2125, 0.0526, 0.0433], ["P", "4e", 0.2157, 0.7053, 0.975], ["P", "4e", 0.3708, 0.5936, 0.277], ["P", "4e", 0.4119, 0.5638, 0.1378], ["P", "4e", 0.4167, 0.2163, 0.0708]], "relaxed_in": "r²SCAN", "starting_structure": "a guess, made by putting other elements into another crystal's structure, and relaxing or resizing it with learned potentials"}, "values": {"electron_frohlich_coupling": 0.433, "electron_polaron_binding_meV": 9.0, "electron_polaron_mass_m_e": 0.84, "hole_frohlich_coupling": null, "hole_polaron_binding_meV": null, "hole_polaron_mass_m_e": null, "mean_longitudinal_polar_phonon_meV": 21}, "ground_state": {"method": "r²SCAN", "program": "dft", "energy_above_hull_meV_per_atom": 0, "magnetic_order": "none"}, "notes_on_the_results": {"notes": ["ε∞ is 9.25 and ε₀ is 11.1, and 1/ε∞ − 1/ε₀, as a mean over directions, is 0.0184. The longitudinal polar modes that screen most lie between 12 and 35 meV.", "Electrons, at a point near k = (0.5, 0.34, −0.05): the conductivity mass is 0.78, and α uses ⟨√m⟩² = 0.79. Summed over the polar modes, α is 0.43, and with a mean phonon of 21 meV the length √(ħ/2mω) is 15.2 Å. The polaron is bound by 9.0 meV, and its mass is 0.84. Another valley at a point near k = (0, 0.48, 0), 0.08 eV further from the gap, is left out.", "Holes, at a point near k = (0, 0, 0.33): the conductivity mass is 1.3, and α uses ⟨√m⟩² = 1.3. Summed over the polar modes, α is 0.57, and with a mean phonon of 21 meV the length √(ħ/2mω) is 11.9 Å. The polaron is bound by 11.7 meV, and its mass is 1.5. With the band's anisotropy, the coupling adds to the polaron's mass, to first order, as α = 0.67 would in a round band. By direction and band, the masses run from about 0.91 to 18 or more, so one mass stands for them only roughly. None of these numbers for the holes counts as a value, since in some directions their band turns back short of the energy at which its mass is fitted, so that the fitted masses jump from one direction to the next.", "Each band within 0.12 eV of an edge is calculated out to 0.4 Å⁻¹ from it, and interpolated smoothly between the calculated directions. The conductivity mass is from the carriers' mean squared speed in those bands, by Boltzmann's weights. Their kT is set to two fifths of the phonons' energy, so that a parabolic band's current would be carried at that energy.", "For the coupling and the range of masses, a band is taken as a parabola in each direction, which understates α and the polaron's mass where it flattens further out. Where it doesn't reach the phonons' energy, the parabola is fitted where it comes nearest to that, and is rough. In the coupling, a split-off band counts by its Boltzmann factor at 300 K, or is left out if it's over 0.04 eV away and flat in some direction. A polaron's mass is the conductivity mass times the factor that Feynman's whole solution gives for the ellipsoid that best fits its band.", "With so narrow a calculated gap, ε∞ and a light band's mass can be far off, and the polarons' values with them."]}, "run_times": {"this_property": ["r²SCAN DFPT Γ-point phonons, permittivity and Born charges with their ground state (32 atoms, 24 k-points, further k-points of its own for the field's response): 4.0 min on 16 vCPUs (Intel Xeon).", "r²SCAN single point with band energies, 5 runs (32 atoms, 18 k-points): from 12 s (bands at 8 k-points) to 2.1 min (bands at 392 k-points) on 16 vCPUs (Intel Xeon), summing to 4.3 min.", "Together these used 2.2 vCPU-hours."]}}